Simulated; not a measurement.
{"formula": "Na2Cd(SO4)2·4H2O", "space_group": "P2_1/c", "property": "lattice thermal conductivity", "of": {"temperature_K": 300}, "method": {"name": "the phonons' Boltzmann equation with three-phonon, four-phonon and isotope scattering, and wave-like tunnelling between branches, on forces from r²SCAN", "program": "The DFT code, phono3py 4.13 and FourPhonon 1.3, with our own scripts for the force constants", "known_error": "In our tests near 300 K, some in PBEsol, crystals that were too anharmonic for this method or had imaginary modes came out at 0.3 to 4 times the measured value."}, "notes": ["An element's sites are numbered in the order in which the structure lists them.", "Wavevectors q are in the reciprocal axes of the conventional cell.", "The remaining notes are on the crystal's structure and ground state.", "The gap in r²SCAN is typically 20 to 30% too narrow, by our tests."], "caution": "Some of these results are doubtful; see the notes after them.", "values": {"conductivity_W_per_m_K": null}, "structure": {"cell": {"a": 5.519, "b": 8.395, "c": 11.275, "beta": 98.44}, "sites": [["Na", "4e", 0.1207, 0.0754, 0.3667], ["Cd", "2a", 0, 0, 0], ["H", "4e", 0.22, 0.6488, 0.332], ["H", "4e", 0.2412, 0.0367, 0.806], ["H", "4e", 0.2515, 0.7133, 0.0148], ["H", "4e", 0.3421, 0.7105, 0.6381], ["S", "4e", 0.3834, 0.2091, 0.6374], ["O", "4e", 0.127, 0.549, 0.3204], ["O", "4e", 0.193, 0.7301, 0.5811], ["O", "4e", 0.2109, 0.092, 0.5766], ["O", "4e", 0.3442, 0.1319, 0.0808], ["O", "4e", 0.3558, 0.2193, 0.7672], ["O", "4e", 0.3578, 0.6623, 0.8699]], "relaxed_in": "r²SCAN", "starting_structure": "a measured one from the Crystallography Open Database"}, "ground_state": {"method": "r²SCAN", "program": "dft", "energy_above_hull_meV_per_atom": 1, "magnetic_order": "none"}, "notes_on_the_results": {"notes": ["The conductivity isn't settled, since the calculation gives its phonons a mean width of 12.8% of their frequencies, which is too wide for the method, whose limit is 8%. That width may be the method's error, since the crystal has stiff bonds, with phonons up to 3511 cm⁻¹, and where such bonds swing, as in a molecular ion, this method can overstate four-phonon scattering. Without four-phonon scattering, whose calculated rates are unsure once they are so high, the mean width would be 4.7%. The fitted force constants give no imaginary phonon.", "The solution itself came to 1.05 W/(m K), as a mean over directions. That and the figures below may be far off, and count as no values. In our tests, crystals that were too anharmonic mostly came out at 0.4 to 0.9 times their measured conductivities, but CuI at 4 times. The force constants were fitted to the forces in 70 randomly displaced supercells, with Born charges found by perturbation theory with r²SCAN.", "By direction, the solution came to 1.05 W/(m K) along a, 1.14 along b and 0.93 along c, and its principal values are 0.91, 1.09 and 1.14. The lowest lies 20° from c.", "The heat capacity is 2.27 MJ/(m³ K). In displacements as large as classical thermal motion's, the cubic forces are 16% of the harmonic ones. The strongest bonds set that figure, which says little of a loosely held atom. Over all the modes, most of which carry little heat, the phonons' widths are on average 12.8% of their frequencies, and would be 4.7% without four-phonon scattering. Four-phonon collisions make 29% of the scattering of those that carry the heat.", "Half of the heat is carried by phonons below 38 cm⁻¹, and nine tenths below 114, in a spectrum that reaches 3511 and whose widest gap runs from 1680 to 3326. Half is carried by free paths of over 7.5 nm, in modes that hold 0.42% of the heat capacity. Half is carried by phonons that are faster than 2.2 km/s, and half by those that live longer than 3.2 ps. These medians follow whichever modes still carry the heat, so more scattering can raise them.", "By frequency, 55% of the heat is carried below 40 cm⁻¹, and from there, in steps of 20 cm⁻¹, the shares are 28, 3, 2, 2, 1, 2, 1 and 1%, with 5% above 200. By branch, counted from the lowest at each wavevector, the first 6 carry 33, 26, 15, 6, 5 and 0%, and the other 144 together 15%.", "These are the 8 modes with the largest shares of the heat on this mesh of 105 wavevectors, each with its number of equivalent wavevectors, its frequency, speed and lifetime, and their joint share: branch 3 at q = (0, 1/5, 0), ×2, 34 cm⁻¹, 4.0 km/s, 6.2 ps, 6.4%; branch 1 at q = (1/7, 1/5, 0), ×4, 25 cm⁻¹, 2.1 km/s, 11 ps, 5.8%; branch 1 at q = (0, 1/5, 0), ×2, 21 cm⁻¹, 2.5 km/s, 13 ps, 5.3%; branch 1 at q = (1/7, 0, 0), ×2, 22 cm⁻¹, 2.5 km/s, 10 ps, 4.4%; branch 3 at q = (1/7, 0, 0), ×2, 38 cm⁻¹, 3.7 km/s, 3.8 ps, 3.8%; branch 2 at q = (0, 0, 1/3), ×2, 26 cm⁻¹, 2.5 km/s, 6.3 ps, 3.6%; branch 4 at q = (0, 0, 1/3), ×2, 48 cm⁻¹, 3.4 km/s, 3.2 ps, 3.4%; branch 2 at q = (1/7, 1/5, 0), ×4, 30 cm⁻¹, 2.4 km/s, 5.0 ps, 3.4%. The modes nearest Γ also stand for the longer waves that the mesh misses, so their shares, and those of the lowest frequencies, depend on the mesh. The four-phonon rates are sampled at random, so the lifetime and share of a mode that is scattered mostly that way can be far off.", "It would be 23% higher without four-phonon scattering, the same with one isotope of each element, and the same by relaxation times. Tunnelling between modes gives 64% of it, or 0.67 W/(m K), which is left out of the shares of the heat above. Our own correction for the longest sound waves, which phono3py's mesh samples poorly, gives 8% of the conductivity. In grains of 100 nm, whose walls scatter every phonon, it is 1.00 W/(m K), or 95% as much. That includes 0.67 W/(m K) of tunnelling, which was calculated again with the walls' scattering added to the modes' widths. Of the heat in those grains, tunnelling aside, half is carried below 39 cm⁻¹ and nine tenths below 131, and the lowest three branches carry 71%. With tunnelling, the conductivity within such a grain is 1.00 W/(m K) along a, 1.08 along b and 0.91 along c. Tunnelling isn't calculated again for the mean values without four-phonon scattering and with one isotope of each element, but is held at 0.67 W/(m K).", "By the fitted force constants, the lowest optical mode at Γ is 49 cm⁻¹, with 49% of its kinetic energy on O (19% on O4 and 13% on O3) and 36% on Cd; and the lowest mode of the waves that double the cell, at q = (0, 0, 1/2), is 33 cm⁻¹, moving the atoms mostly along b, with 46% of its kinetic energy on O (10% on O4 and 10% on O3), 29% on Cd and 14% on S. Under 40 cm⁻¹ the fit can be off by tens of cm⁻¹, and can hide a weak instability. A mode can be low because its atoms are heavy, so these shares needn't show which atom is held most loosely.", "At 300 K its phonons are strongly damped. Heat then also shifts their frequencies, which is left out, and can change the value by a third or more. The widths and the four-phonon share may be too high, and the conductivity too low, since the crystal has stiff bonds, with phonons up to 3511 cm⁻¹, and where such bonds swing, as in a molecular ion, this method can overstate four-phonon scattering. Hydrogen's zero-point motion is large, and its effect on the force constants is left out. In our test, r²SCAN gave LiH 1.5 times its measured conductivity, and NaH 3 times a pressed pellet's.", "A separate calculation of its harmonic spectrum, by frozen waves, found no imaginary mode at its own wavevectors."]}, "run_times": {"this_property": ["Drawing of randomly displaced supercells: 7 s on 4 vCPUs (Intel Xeon).", "r²SCAN single point, 74 runs: from 8 s (150 atoms, 3 k-points) to 67 s (250 atoms, 4 k-points) on 16 vCPUs, summing to 34 min.", "r²SCAN DFPT permittivity and Born charges with their ground state (50 atoms, 16 k-points, further k-points of its own for the field's response): 50 s on 16 vCPUs (Intel Xeon).", "phono3py and FourPhonon, phonon Boltzmann transport with three-phonon scattering and randomly sampled four-phonon processes, after a fit of force constants to given forces (50 atoms, 105 three-phonon q-points): 31 min on 16 vCPUs (Intel Xeon).", "Together these used 18 vCPU-hours."]}}